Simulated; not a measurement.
{"formula": "ScMn6Ge6", "space_group": "P6/mmm", "property": "Bader charges", "method": {"name": "r²SCAN, with Bader's analysis of the density", "program": "our DFT code", "known_error": "In our tests on over 100 crystals, our DFT code's and VASP's mean charges of an element differed by 0.01 e in the median, and by about 0.3 e at most, in perchlorates, where our DFT code's match a calculation with all the electrons."}, "notes": ["Sites are numbered by element in the order of the structure's list, and are given only where an element's atoms differ by 0.05 e or more.", "A Bader charge is not an oxidation state: in a salt it's usually smaller, and in an alloy it also counts how the atoms share the space.", "Our own script averages the atoms' charges, and gives any maximum of the density on a bond between two like atoms of a non-metal or metalloid to those atoms.", "Electrons between the atoms, as in an electride, count as an atom's unless the density has a maximum there.", "The remaining notes are on the crystal's structure and ground state.", "r²SCAN can give a metal moments that are too large, or that the real one lacks, and can choose the wrong order."], "values": {"mean_charges_e": {"Sc": 1.56, "Mn": 0.26, "Ge": -0.52}, "charges_of_unlike_sites_e": {"Ge1": -0.82, "Ge2": -0.27, "Ge3": -0.47}, "mean_basin_volumes_Å3": {"Sc": 10.9, "Mn": 11.6, "Ge": 17.3}}, "structure": {"cell": {"a": 5.125, "c": 8.086}, "sites": [["Sc", "1a", 0, 0, 0], ["Mn", "6i", 0.5, 0, 0.2502], ["Ge", "2c", "1/3", "2/3", 0], ["Ge", "2d", "1/3", "2/3", 0.5], ["Ge", "2e", 0, 0, 0.3388]], "relaxed_in": "r²SCAN", "starting_structure": "a measured one from the Crystallography Open Database"}, "ground_state": {"method": "r²SCAN", "program": "our DFT code", "energy_above_hull_meV_per_atom": 3, "magnetic_order": "antiferromagnetic"}, "run_times": {"this_property": ["Our DFT code, r²SCAN single point with Bader charges (26 atoms, 300 k-points, spin-polarised): 44 s on 16 vCPUs (AMD EPYC)."]}}